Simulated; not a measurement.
{"formula": "HfIrPt", "space_group": "Cmcm", "property": "orbital make-up of the electronic states", "method": {"name": "r²SCAN, with Löwdin's projections of the states", "program": "our DFT code", "known_error": "In our tests on 61 crystals, our DFT code and VASP agreed within 0.05 eV on a centre and 1 point on a share nine times in ten, but another choice of orbitals often changes a share by 10 to 60% of itself, and typically moves a centre by 0.1 eV, or by 0.3 for an early metal's d and 0.7 for a metal's p."}, "notes": ["Our DFT code projects the states on free atoms' orbitals, made orthogonal by Löwdin's method, and our own script averages over energy, so counts and shares are approximate.", "A shell's centre is the mean energy of the middle 80% of its filled states, over all its element's atoms, and its marks are the means around their 10% and 90% points. Its count includes its share of the bonds, so a formally empty shell has one too.", "Energies are from the Fermi level, and states are counted down to −12 eV, or −17 for Hf 5d. A shell may have gaps between its marks, so its centre is a mean and needn't be a level. Weight in a distant band can pull a mark far out, and the centre too.", "Densities of states are of both spins, and are converged to about 5%, except beside narrow peaks and in dips. Those at the Fermi level are averaged over about 0.1 eV, so beside a steep edge they take in its tail.", "The rest of the states lies in shells that aren't named, such as most elements' outer s, or in no orbital, as between the atoms. Most metals' empty p shells aren't projected on, so their neighbours' counts and shares take in part of that weight.", "These states are calculated without spin–orbit coupling, which would split Hf 5d, Ir 5d and Pt 5d."], "structure": {"cell": {"a": 3.845, "b": 12.807, "c": 3.989}, "sites": [["Hf", "4c", 0, 0.0942, 0.25], ["Ir", "4c", 0, 0.4193, 0.25], ["Pt", "4c", 0, 0.7473, 0.25]], "relaxed_in": "r²SCAN", "starting_structure": "a calculated one from the Alexandria database"}, "values": {"filled_shells": {"Hf 5d": {"electrons_per_atom": 3.0, "centre_eV": -3.38, "lower_mark_eV": -6.0, "upper_mark_eV": -0.8}, "Ir 5d": {"electrons_per_atom": 8.0, "centre_eV": -2.95, "lower_mark_eV": -5.2, "upper_mark_eV": -1.0}, "Pt 5d": {"electrons_per_atom": 8.9, "centre_eV": -3.83, "lower_mark_eV": -5.9, "upper_mark_eV": -1.5}}, "states_at_the_fermi_level_per_eV_per_atom": 0.59, "mean_states_per_eV_per_atom_in_ranges_from_the_fermi_level": {"−1.5 to 0 eV": 0.76, "−0.3 to 0 eV": 0.55, "0 to 0.3 eV": 0.53, "0 to 1.5 eV": 0.49}, "shares_at_the_fermi_level_percent": {"Ir 5d": 36, "Hf 5d": 26, "Pt 5d": 20, "the rest": 19}, "states_at_the_fermi_level_per_eV_per_atom_of_its_element": {"Hf 5d": 0.45, "Ir 5d": 0.63, "Pt 5d": 0.34}}, "ground_state": {"method": "r²SCAN", "program": "our DFT code", "energy_above_hull_meV_per_atom": 80, "magnetic_order": "none"}, "notes_on_the_results": {"notes": ["Within 1.5 eV of the Fermi level the density of states, per eV and atom and averaged over about 0.1 eV, is highest (1.20) at −1.20 eV. Within 1.5 eV of the Fermi level it is lowest (0.22) at +0.55 eV."]}, "run_times": {"this_property": ["Our DFT code, r²SCAN single point with density of states (6 atoms, 900 k-points, 5,508-point k-mesh for the density of states): 36 s on 16 vCPUs (Intel Xeon)."]}}